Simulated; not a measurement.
{"formula": "Sr3Ti2MoO9", "space_group": "C2/m", "property": "lattice thermal conductivity", "of": {"temperature_K": 300}, "method": {"name": "harmonic phonons by finite displacements in r²SCAN+U", "program": "Our DFT code for the forces and phonopy 4.13 for the interpolation, with our own scripts for the force constants and sums", "known_error": "In our tests of r²SCAN, 11 of 136 crystals with a measured structure had an imaginary mode, and in 7 crystals whose lowest mode was at 20i to 73i cm⁻¹, VASP's lay within 9 cm⁻¹ of it."}, "notes": ["Its magnetic state has less symmetry than its space group, as has any distortion that comes with it, which can split modes, and where it makes two kinds of one named point, the softer is listed.", "Wavevectors q are in the reciprocal axes of the conventional cell.", "The remaining notes are on the crystal's structure and ground state.", "The gap in r²SCAN+U may be too narrow, but a U on Mo or W can also open a gap in a crystal that is really a metal.", "r²SCAN+U can choose the wrong magnetic order, or give one to a crystal that really has none.", "With a U, an order of the d orbitals can distort a crystal far more than it really does."], "caution": "Some of these results are doubtful; see the notes after them.", "structure": {"cell": {"a": 9.687, "b": 5.559, "c": 6.848, "beta": 90.68}, "sites": [["Sr", "2a", 0, 0, 0], ["Sr", "4i", 0.3334, 0, 0.6704], ["Ti", "4i", 0.3325, 0, 0.164], ["Mo", "2c", 0, 0, 0.5], ["O", "2b", 0, 0.5, 0], ["O", "4e", 0.25, 0.25, 0], ["O", "4i", 0.1739, 0, 0.3296], ["O", "8j", 0.0809, 0.2522, 0.6713]], "relaxed_in": "r²SCAN+U (U = 1.4 eV on Ti and 2.7 eV on Mo)", "starting_structure": "a calculated one from the Alexandria database"}, "values": {"conductivity_W_per_m_K": null}, "ground_state": {"method": "r²SCAN+U", "program": "our DFT code", "energy_above_hull_meV_per_atom": 7, "magnetic_order": "antiferromagnetic"}, "notes_on_the_results": {"notes": ["No conductivity was calculated, since the Boltzmann equation needs every phonon to be real.", "There are imaginary modes at 4 of the 8 wavevectors that were calculated. The lowest calculated mode is 105i cm⁻¹ at q = (0, 0, 1/2). It has 100% of its kinetic energy on O. O moves furthest. So the crystal would distort at 0 K, unless zero-point motion prevents it. Heat can make such a structure stable, which harmonic phonons can't show.", "Its d or f orbitals are ordered, and how its modes split depends on which of their states the search found.", "The remaining notes are on the crystal's structure and ground state.", "The crystal's relaxation began in space group P-3m1 with 15 atoms in the primitive cell, and didn't keep that symmetry."]}, "run_times": {"this_property": ["Our DFT code, r²SCAN+U single point, 232 runs (spin-polarised): from 63 s (30 atoms, 192 k-points) to 4.3 min (60 atoms, 96 k-points) on 16 vCPUs (AMD EPYC), summing to 11 h.", "Our DFT code, PBEsol+U single point, 6 runs (30 atoms, spin-polarised): from 10 s (24 k-points) to 34 s (144 k-points) on 16 vCPUs (AMD EPYC), summing to 91 s.", "Our DFT code, PBEsol+U search for the lowest filling of the orbitals (30 atoms, 8 k-points, spin-polarised, light settings): 85 s on 4 vCPUs (AMD EPYC).", "Our DFT code, PBEsol+U relaxation, 2 runs (30 atoms, spin-polarised): 34 s (120 k-points, 2 steps) and 49 s (64 k-points, 9 steps) on 16 vCPUs (AMD EPYC).", "Our DFT code, PBEsol+U single point with band energies, 3 runs (30 atoms, 120 k-points, spin-polarised): from 29 s (bands at 15 k-points) to 74 s (bands at 196 k-points) on 16 vCPUs (AMD EPYC), summing to 2.4 min.", "Our DFT code, PBEsol+U DFPT permittivity and Born charges with their ground state (30 atoms, 120 k-points, further k-points of its own for the field's response, spin-polarised): 9.2 min on 16 vCPUs (AMD EPYC).", "phonopy, phonon spectrum and thermal properties from given force constants (15 atoms): 6 s on 4 vCPUs (AMD EPYC).", "phonopy, phonon density of states from given force constants (15 atoms): 3 s on 4 vCPUs (AMD EPYC).", "Together these used 181 vCPU-hours."]}}